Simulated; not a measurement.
{"formula": "Li2O", "space_group": "P4_2/mnm", "property": "infrared spectrum", "method": {"name": "r²SCAN, from the harmonic vibrations at Γ and the Born charges", "program": "dft", "known_error": "In our tests of r²SCAN on 200 measured infrared and Raman lines of 41 crystals, half of the frequencies were within 1.6% and nine in ten within 7%, soft ones worst, but no intensity was compared with a measurement."}, "notes": ["By symmetry, the optical modes are A1g + B1g + B2g + Eg, seen in Raman spectra alone; A2u + 3Eu, seen in infrared spectra alone; and A2g + 2B1u, seen in neither.", "Only a few kinds of bond are examined in naming a mode's motion, so it may also stretch others.", "The lines are at their harmonic, transverse frequencies. Stability away from Γ wasn't calculated. Intensities are areas, averaged over directions and for a mole of the formula as it's written. A relative one has the largest as 100, and is null where symmetry forbids the line. Brackets give the direction of the field that is absorbed. Only the main shares of the kinetic energy are given.", "The remaining notes are on the crystal's structure and ground state.", "The gap in r²SCAN is typically 20 to 30% too narrow, by our tests."], "caution": "Some of these results are doubtful; see the notes after them.", "structure": {"cell": {"a": 4.278, "c": 3.06}, "sites": [["Li", "4f", 0.3122, 0.3122, 0], ["O", "2a", 0, 0, 0]], "relaxed_in": "r²SCAN", "starting_structure": "a calculated one from the Open Quantum Materials Database"}, "values": {"infrared_active_lines": 4, "strongest_line_cm-1": 567, "its_intensity_km_per_mol": 447, "total_intensity_km_per_mol": 1350, "highest_polar_longitudinal_frequency_cm-1": 780, "lines": [{"frequency_cm-1": 154, "symmetry": "B1g", "relative_intensity": null, "raman_active": true, "kinetic_energy": "Li 100%"}, {"frequency_cm-1": 306, "symmetry": "Eu (⊥ c)", "relative_intensity": 78, "raman_active": false, "kinetic_energy": "Li 56%, O 44%"}, {"frequency_cm-1": 325, "symmetry": "B1u", "relative_intensity": null, "raman_active": false, "kinetic_energy": "O 76%, Li 24%"}, {"frequency_cm-1": 440, "symmetry": "Eg", "relative_intensity": null, "raman_active": true, "kinetic_energy": "Li 100%"}, {"frequency_cm-1": 452, "symmetry": "Eu (⊥ c)", "relative_intensity": 26, "raman_active": false, "kinetic_energy": "O 83%, Li 17%"}, {"frequency_cm-1": 523, "symmetry": "A2g", "relative_intensity": null, "raman_active": false, "kinetic_energy": "Li 100%"}, {"frequency_cm-1": 546, "symmetry": "A2u (∥ c)", "relative_intensity": 98, "raman_active": false, "kinetic_energy": "Li 54%, O 46%", "motion": "stretches Li–O"}, {"frequency_cm-1": 567, "symmetry": "Eu (⊥ c)", "relative_intensity": 100, "raman_active": false, "kinetic_energy": "Li 80%, O 20%", "motion": "stretches Li–O"}, {"frequency_cm-1": 570, "symmetry": "A1g", "relative_intensity": null, "raman_active": true, "kinetic_energy": "Li 100%", "motion": "stretches Li–O"}, {"frequency_cm-1": 576, "symmetry": "B1u", "relative_intensity": null, "raman_active": false, "kinetic_energy": "Li 76%, O 24%", "motion": "stretches Li–O"}, {"frequency_cm-1": 713, "symmetry": "B2g", "relative_intensity": null, "raman_active": true, "kinetic_energy": "Li 100%", "motion": "stretches Li–O"}]}, "ground_state": {"method": "r²SCAN", "program": "dft", "energy_above_hull_meV_per_atom": 73, "magnetic_order": "none"}, "notes_on_the_results": {"notes": ["The second strongest line, at 546 cm⁻¹, is 98% as strong as the strongest, so a small error could make them change places.", "The Born charges, as means over directions and each element's atoms, are 0.93 for Li and −1.85 for O.", "The remaining notes are on the crystal's structure and ground state.", "The crystal lies 73 meV per atom above another structure of this formula, a measured one (COD 4121514) in space group Fm-3m."]}, "run_times": {"this_property": ["r²SCAN DFPT Γ-point phonons, permittivity and Born charges with their ground state (6 atoms, 160 k-points, further k-points of its own for the field's response): 13 s on 4 vCPUs (Intel Xeon)."]}}